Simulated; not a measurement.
{"reaction": "SeHMe → SeH + Me", "what": "Loss of Me from hydrido(methyl)selenium as a radical, in the gas", "ligands": {"Me": "methyl"}, "about": "Each species is calculated as one uncharged molecule in vacuum, in its lowest form found, whatever its form in a real solid, liquid or vapour. Molecules are chosen to fill series, and some have never been made.", "series": ["Loss of Me from MHMe as a radical, in the gas", "Loss of X from SeHX as a radical, in the gas", "Loss of Me from SeMeZ as a radical, in the gas"], "method": {"program": "The DFT code, in Gaussian basis sets, with all electrons and scalar relativity (X2C).", "structures": "Shapes, conformers and spins were searched with the learned potential OrbMol-v2. The lowest few of each spin were then relaxed in PBE0-D3(BJ), which also gave the harmonic vibrations. That used x2c-TZVPPall on C and H, and the energies' basis on other atoms.", "energies": "Single points on those structures, each with a search for lower electronic states, in x2c-TZVPPall (quadruple zeta from K on) with added diffuse functions, and with no counterpoise correction. Open shells are unrestricted, and so is a singlet where that lowers it. Each species has the spin that is lowest in ωB97M-V, which is the main method. ωB97M(2) is a double hybrid.", "CCSD(T)": "On restricted Hartree–Fock orbitals, in x2c-TZVPPall, plus MP2's change on going to x2c-QZVPPall with added diffuse functions. Hf to Hg instead have cc-pwCVTZ-PP and cc-pwCVQZ-PP, with core potentials. The valence is correlated, with any shells just under it, and the rest is frozen. It isn't extrapolated to a complete basis.", "thermal_terms": "An ideal gas at 1 bar, of rigid rotors with PBE0-D3(BJ)'s unscaled harmonic vibrations. The entropy of modes under about 100 cm⁻¹ is damped by Grimme's formula. Only one conformer counts, so entropies and free energies of floppy molecules are rough. All the methods share these terms, and the spin–orbit shift.", "charges_and_bond_orders": "Intrinsic charges and spin populations come from the DFT code's own form of intrinsic atomic orbitals, and bond orders are Wiberg–Mayer indices in similar orbitals.", "spin_orbit_coupling": "Only degenerate radicals' first-order lowering is counted, from their PBE0 orbitals, or for a free atom from the DFT code's built-in PBE atom."}, "check_against_measurements": "On 36 measured main-group bond enthalpies (nearly all to H, halogens or alkyls, and none of them to Ga or In), ωB97M-V is off by a mean of 10 kJ/mol (3.1%), and passes the marks that were set beforehand. Its changes between like molecules are 18% off, and 40 of the 40 clear ones have the right sign. The other methods' mean errors are PBE0-D3(BJ) 4.7% on 39, r²SCAN-D4 5.4% on 39, ωB97M(2) 3.3%, CCSD(T) 3.3% on 38. Cases that the two ωB97M functionals were probably fitted to don't count for those.", "check_of_the_search": "Of 139 random reactions that were searched again, with 2.5 times the effort and other random starts, 0 of 263 species and 2 of 32 saddles came out over 4 kJ/mol lower. The largest fall in a barrier was 41 kJ/mol (13%). The reaction enthalpies moved by a mean of 0.1 kJ/mol (0.04%). That leaves out 1 whose repeat hadn't ended.", "products_less_reactants": {"enthalpy_at_298_K_kJ_per_mol": {"ωB97M-V": 261.2, "PBE0-D3(BJ)": 263.4, "r²SCAN-D4": 247.5, "ωB97M(2)": 269.6, "CCSD(T)": 262.4}, "agreement": "The 5 values agree on its sign. They span 22 kJ/mol, or 8% of ωB97M-V's.", "its_parts_kJ_per_mol": {"ωB97M-V electronic energy": 289.2, "spin–orbit shift": -10.6, "PBE0-D3(BJ) zero-point energy": -24.3, "heating to 298 K": 6.8}, "PBE0-D3(BJ)_entropy_at_298_K_J_per_mol_K": 132, "ωB97M-V_Gibbs_energy_at_1_bar_kJ_per_mol": {"298 K": 222, "500 K": 195, "700 K": 167}, "D3(BJ)_dispersion's_part_of_PBE0's_value_kJ_per_mol": 4.5}, "the_broken_bond_in_PBE0-D3(BJ)": {"ligand": "Me", "distances_Å": {"Se–C": 1.948}, "bond_order": 1.02, "relaxed_force_constant_N_per_m": 259, "ligand's_intrinsic_charge_e": -0.05, "ligand's_Bader_charge_e": -0.06, "electronic_energy_to_part_the_unrelaxed_fragments_kJ_per_mol": 319, "their_relaxation_afterwards_kJ_per_mol": {"the rest": 0, "the ligand": -27}}, "ceilings_on_the_rate": {"method": "A rough ceiling, as no path was searched: the equilibrium constant, times the rate at which the two products would rejoin if every collision of hard spheres 5 Å across did so, and at most kT/h. A barrier to rejoining, a change of spin or the need to line up makes the real rate lower, perhaps by powers of ten. It's the forward rate alone, in the high-pressure limit, so a small molecule at a reactor's pressure can be far slower, and a surface far faster. The rates aren't checked against measurements, and an error of 10 kJ/mol changes one 8-fold at 300 °C. The methods share their entropies, whose error can be tenfold too, and isn't in the spread.", "200 °C": {"log10_of_the_rate_per_s": {"ωB97M-V": -11.9, "PBE0-D3(BJ)": -12.1, "r²SCAN-D4": -10.3, "ωB97M(2)": -12.8, "CCSD(T)": -12.0}, "spread_across_methods_in_powers_of_ten": 2.4, "in_ωB97M-V": {"set_by": "the products' parting", "ΔH_kJ_per_mol": 263, "log10_of_the_prefactor_of_exp(−ΔH/RT)_per_s": 17.2}}, "300 °C": {"log10_of_the_rate_per_s": {"ωB97M-V": -6.8, "PBE0-D3(BJ)": -7.0, "r²SCAN-D4": -5.6, "ωB97M(2)": -7.6, "CCSD(T)": -6.9}, "spread_across_methods_in_powers_of_ten": 2.0, "in_ωB97M-V": {"set_by": "the products' parting", "ΔH_kJ_per_mol": 263, "log10_of_the_prefactor_of_exp(−ΔH/RT)_per_s": 17.2}}, "400 °C": {"log10_of_the_rate_per_s": {"ωB97M-V": -3.3, "PBE0-D3(BJ)": -3.5, "r²SCAN-D4": -2.2, "ωB97M(2)": -3.9, "CCSD(T)": -3.4}, "spread_across_methods_in_powers_of_ten": 1.7, "in_ωB97M-V": {"set_by": "the products' parting", "ΔH_kJ_per_mol": 264, "log10_of_the_prefactor_of_exp(−ΔH/RT)_per_s": 17.2}}}, "species": [{"species": "SeHMe", "name": "hydrido(methyl)selenium", "formula": "CH4Se", "spin": "singlet", "starts_relaxed": {"by the learned potential": 24, "by DFT, until clearly higher": 3}, "in_PBE0-D3(BJ)": {"bonds_to_the_centre": [{"ligand": "H", "count": 1, "distances_Å": {"Se–H": 1.466}, "bond_order": 0.98, "relaxed_force_constant_N_per_m": 346, "ligand's_intrinsic_charge_e": 0.07}, {"ligand": "Me", "count": 1, "distances_Å": {"Se–C": 1.948}, "bond_order": 1.02, "relaxed_force_constant_N_per_m": 259, "ligand's_intrinsic_charge_e": -0.05}], "angles_degrees": {"C–Se–H": [95]}, "centre's_charge_e": {"intrinsic": -0.02, "Bader": 0.17}, "dipole_moment_D": 1.36, "highest_filled_level_eV": -6.49, "orbital_gap_eV": 6.06, "zero_point_energy_kJ_per_mol": 117.0, "entropy_at_298_K_J_per_mol_K": 268, "strongest_harmonic_infrared_bands_[cm⁻¹,km/mol]": [[915, 7], [1004, 13], [1475, 8], [2428, 18], [3081, 15]], "atoms_Å": "Se 0.000 0.000 0.000; H -1.456 -0.031 -0.170; C -0.039 0.921 1.716; H -0.501 1.900 1.613; H -0.560 0.323 2.459; H 1.001 1.041 2.013"}}, {"species": "SeH", "name": "selenium monohydride", "formula": "HSe", "spin": "doublet", "⟨S²⟩_in_ωB97M-V": 0.753, "starts_relaxed": {"by the learned potential": 8, "by DFT, until clearly higher": 1}, "in_PBE0-D3(BJ)": {"bonds_to_the_centre": [{"ligand": "H", "count": 1, "distances_Å": {"Se–H": 1.468}, "bond_order": 0.99, "relaxed_force_constant_N_per_m": 346, "ligand's_intrinsic_charge_e": 0.09}], "centre's_charge_e": {"intrinsic": -0.09, "Bader": 0.09}, "centre's_intrinsic_spin_population": 1.02, "dipole_moment_D": 0.48, "highest_filled_level_eV": -6.99, "orbital_gap_eV": 2.6, "zero_point_energy_kJ_per_mol": 14.5, "entropy_at_298_K_J_per_mol_K": 205, "strongest_harmonic_infrared_bands_[cm⁻¹,km/mol]": [[2429, 10]], "atoms_Å": "Se 0.000 0.000 0.000; H -0.220 0.365 1.405"}}, {"species": "Me", "name": "methyl radical", "formula": "CH3", "smiles": "[CH3]", "spin": "doublet", "⟨S²⟩_in_ωB97M-V": 0.753}], "run_times": ["search over shapes, conformers and spins, with the learned potential OrbMol-v2, 3 runs (2 to 6 atoms): 12 to 28 s each on 4 vCPUs (AMD EPYC).", "PBE0-D3(BJ) relaxations and vibrations, in the DFT code, 3 runs (2 to 6 atoms): 8 to 81 s each on 4 vCPUs (AMD EPYC, Intel Xeon).", "single points in four functionals, with PBE0's charges and bond orders, in the DFT code, 3 runs (2 to 6 atoms): 10 to 47 s each on 4 vCPUs (AMD EPYC).", "CCSD(T) in a triple-zeta basis, and MP2 in a quadruple-zeta one, in the DFT code (6 atoms): 11 s on 8 vCPUs (AMD EPYC).", "CCSD(T) in a triple-zeta basis, and MP2 in a quadruple-zeta one, in the DFT code, 2 runs (2 to 4 atoms): 4 s each on 4 vCPUs (AMD EPYC).", "PBE0-D3(BJ) single points of the two unrelaxed fragments, in the DFT code (2 atoms): 4 s on 4 vCPUs (AMD EPYC)."]}